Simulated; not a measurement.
{"formula": "Mg2PdIn", "space_group": "P4/mmm", "property": "surface energy and work function", "of": {"face": "(1 0 0)", "termination": "half a plane of Mg, with PdIn at 1.58 Å beneath it as cut"}, "method": {"name": "r²SCAN on a slab", "program": "dft", "known_error": "In our r²SCAN tests, work functions were 0.2 eV too low on average and up to 0.7 (37 faces of 16 crystals), and five elements' mean surface energies within 21% of measurement; compounds' are untested."}, "notes": ["The surface stress is rough: in our test on one face of a metal, it went from 0.8 to 1.9 N/m with the mesh and the thickness.", "The cut leaves half of one plane on each side, and a face that ends in a whole plane can have very different values.", "The slab is bare and stoichiometric. A learned potential (PET-OMat) chose its cut and starting positions, from which r²SCAN relaxed it, with its middle held. A reconstruction may have been missed, and no other thickness was tried."], "structure": {"cell": {"a": 3.169, "c": 7.564}, "sites": [["Mg", "2g", 0, 0, 0.2069], ["Pd", "1c", 0.5, 0.5, 0], ["In", "1d", 0.5, 0.5, 0.5]], "relaxed_in": "r²SCAN", "starting_structure": "a calculated one from the Alexandria database", "slab": {"atoms": 40, "thickness_A": 15.8, "surface_cell": {"a": 3.17, "b": 15.13, "gamma": 90.0}}}, "values": {"surface_energy_J_per_m2": 1.08, "work_function_eV": 3.55, "tensile_surface_stress_averaged_over_directions_N_per_m": 1.3, "outer_atoms_move_out_from_slab_middle_A": {"Mg": -0.22}}, "ground_state": {"method": "r²SCAN", "program": "dft", "energy_above_hull_meV_per_atom": 0, "magnetic_order": "none"}, "notes_on_the_results": {"notes": ["The cut breaks 16.7 Mg–In (3.15 Å), 16.7 Mg–Pd (2.73 Å), 8.3 Mg–Mg (3.17 Å), 4.2 In–In (3.17 Å) and 4.2 Pd–Pd (3.17 Å) bonds per nm², for the two new faces together.", "Another cut of this face gives 1.07 J/m²."]}, "run_times": {"this_property": ["The learned potential PET-OMat, first guess at the structure, which DFT may not use (4 atoms): 9 s on 4 vCPUs (AMD EPYC).", "The learned potential PET-OMat, screening and relaxations of candidate slabs, 3 runs (at most 112 atoms): from 33 s (1 face) to 3.1 min (14 faces) on 16 vCPUs (AMD EPYC), summing to 4.6 min.", "r²SCAN relaxation in a fixed cell (8 atoms, 144 k-points, cell with vacuum, 4 steps): 27 s on 4 vCPUs (Intel Xeon).", "r²SCAN relaxation in a fixed cell, 3 runs (cell with vacuum): from 30 s (28 atoms, 48 k-points, 5 steps) to 87 s (40 atoms, 36 k-points, 5 steps) on 16 vCPUs, summing to 2.6 min.", "r²SCAN single point, 4 runs: from 29 s (4 atoms, 2,916 k-points) to 82 s (8 atoms, 1,512 k-points) on 4 vCPUs (Intel Xeon), summing to 3.4 min.", "r²SCAN single point, 3 runs (cell with vacuum): from 53 s to 2.6 min (both of those: 40 atoms, 72 k-points) on 16 vCPUs (Intel Xeon), summing to 4.6 min.", "Together these used 3.4 vCPU-hours.", "These runs were for 4 cuts of its faces together."]}}